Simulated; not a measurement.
{"material": "amorphous SiO₂/largely crystalline HfO₂ with an oxide layer of 50% Ga and 50% V", "family": "dipole layers between amorphous silica and largely crystalline hafnia", "design": {"dopant": "V", "codopant": "Ga", "share": 50}, "added_cations_1e14_per_cm2": {"Ga": 3.63, "V": 3.63}, "method": "Learned potentials made this structure. NEP89 quenched the two films, and PET-MAD relaxed them, and then, with every mass set to 25 u, melted the middle of the stack at 5000 K, held it at 3200 K for 4.5 ps, cooled it to 1400 K in 9 ps and then to 100 K, and relaxed it. r²SCAN at 500 eV (PAW, Γ point, dipole correction) then relaxed it for up to 12 steps, towards 0.12 eV/Å. Atoms tagged 0 stayed where the potentials put them, and those tagged 2 moved as one body. The undoped stacks' and crystalline oxides' values were calculated beforehand in the DFT code, with the same PAW files. A threshold shift is the vacuum step of a blank, which is the same stack with a layer of HfO₂, less this stack's.", "check_against_measurements": "This method missed its check: for six elements, differences between mean shifts were 0.32 V off, where 0.25 was allowed and predicting no change gives 0.44. That supports a large change's direction, and not its size. The other quantities are unchecked. No measured shift was compared for Ga. No measured shift was compared for V.", "limits": "There is no silicon channel, gate metal or fixed charge, and the layer was put at the interface by hand. The potentials have no explicit long-range electrostatics. PET-MAD's energies favour large dipoles more than r²SCAN's do, so it probably exaggerates differences between layers. The slab's free faces can set its gap. The melt's height is fixed by an assumed volume for each oxide, which the added thickness mostly repeats.", "note": "This is one small glass. Its step scatters from glass to glass by 0.6 to 1.2 V, depending on the layer, so only the mean of many is a prediction. A state's shares are as the DFT code divides it among the atoms, and another division would give other shares.", "zero_of_the_shifts": "The blank only adds HfO₂ to HfO₂, which should shift nothing, yet its vacuum step lies 0.26 ± 0.05 V from that of the stack with no layer, for an unknown cause. So the zero of these shifts is unsure by about that much, and those from the blank were mostly more negative than the measured ones. This layer's mean shift is negative from the blank and positive from the stack with no layer, so the calculation doesn't show which way it moves a threshold.", "threshold_shift_of_all_cells_V": {"mean": -0.063, "standard_error": 0.073, "cells": 124, "mean_from_the_stack_with_no_layer": 0.216}, "r2SCAN": {"vacuum_step_hafnia_less_silica_eV": -0.602, "slab_gap_eV": 1.427, "highest_filled_state_shares": {"O": 0.95, "Si": 0.0, "Hf": 0.05, "Ga": 0.0, "V": 0.0}, "lowest_empty_state_shares": {"O": 0.25, "Si": 0.01, "Hf": 0.0, "Ga": 0.0, "V": 0.73}, "threshold_shift_V": -1.189, "largest_force_left_eV_per_angstrom": 0.056, "dopants": {"Ga": {"effective_coordination_number": 4.11, "oxygen_bond_angstrom": 1.858, "share_of_its_oxygens_on_Si": 0.31, "share_of_its_oxygens_on_Hf": 0.31}, "V": {"effective_coordination_number": 3.78, "oxygen_bond_angstrom": 1.72, "share_of_its_oxygens_on_Si": 0.47, "share_of_its_oxygens_on_Hf": 0.2}}, "Si_O_Si_bridges": 42, "oxygens_on_one_Si": 12, "O_O_bonds": 0}, "structure_from_the_learned_potentials": {"cell_angstrom": [10.5, 10.5, 29.0], "elements": "O O Si O Si O Si O O O O Si O Si O O Si O O O O O O Si O O O O Si O O O Si Si Si O O Si O O Si O Si O O Si Si O O Si O Si Si O Si Si O O O O O O O O O O O Si O O Si Si Hf O O Hf O Hf Hf O O O O O O Hf O Hf O O O O O Hf Hf O Hf Hf O O Hf Hf O O Hf Hf Hf O O Hf O Hf O O O O O O Hf Hf O O O Hf O Hf O O O O O O O O O O O O Hf O O O Hf Hf Ga V O O V O O Ga O O O O V O Ga O O O Ga O O O V O", "tags": "111000110001001010101111110011110111101001001100010100001011100110110101222222112212222211212222122111211211212111222212121211211121111121121121111111111111111111111111", "positions_angstrom": [[7.126, 3.234, 10.436], [10.401, 6.848, 12.081], [4.487, 6.531, 10.017], [10.055, 2.446, 8.855], [4.059, 4.326, 5.905], [10.076, 6.903, 7.696], [8.498, 9.507, 15.746], [8.275, 1.605, 12.232], [9.13, 8.247, 5.818], [6.52, 6.773, 7.659], [8.006, 0.011, 5.75], [4.756, 9.121, 10.888], [5.602, 4.932, 5.839], [1.937, 6.441, 5.597], [1.104, 7.381, 9.663], [5.473, 0.71, 6.487], [7.825, 6.914, 14.279], [7.048, 4.171, 7.891], [7.499, 0.299, 16.184], [9.766, 10.467, 7.603], [8.726, 0.38, 9.974], [5.266, 7.888, 9.348], [4.545, 10.307, 9.695], [3.805, 1.262, 9.355], [5.513, 5.231, 9.923], [7.652, 7.209, 12.679], [3.003, 5.303, 5.059], [2.064, 6.485, 7.222], [9.15, 0.431, 11.515], [6.786, 3.652, 13.076], [0.859, 4.605, 7.962], [6.444, 6.498, 18.291], [3.913, 1.186, 6.331], [7.713, 8.352, 11.511], [6.091, 3.779, 9.291], [6.321, 9.161, 11.392], [9.53, 10.036, 14.637], [9.46, 9.825, 6.113], [2.949, 9.259, 18.211], [7.665, 1.368, 7.944], [1.809, 9.397, 5.854], [7.855, 7.78, 9.945], [6.841, 5.403, 6.836], [6.835, 9.361, 7.863], [8.846, 9.412, 11.989], [0.472, 3.69, 9.264], [6.793, 7.977, 8.718], [0.389, 10.054, 5.329], [3.007, 0.001, 5.622], [5.006, 0.566, 12.975], [3.948, 2.685, 5.612], [2.446, 4.758, 8.482], [1.074, 7.456, 8.057], [0.328, 6.162, 5.292], [9.141, 1.09, 8.619], [9.542, 6.713, 6.17], [0.207, 0.803, 11.491], [3.537, 4.511, 7.385], [4.898, 2.588, 9.246], [5.638, 1.614, 11.905], [2.869, 6.337, 18.424], [3.166, 1.264, 7.777], [1.465, 8.93, 7.417], [2.112, 3.512, 9.554], [3.164, 5.936, 9.356], [2.218, 7.992, 5.092], [1.779, 0.38, 13.395], [6.983, 2.528, 11.885], [8.254, 5.712, 6.056], [4.149, 9.941, 12.228], [6.946, 0.243, 6.993], [1.695, 1.255, 11.905], [9.853, 8.836, 23.504], [2.849, 2.338, 21.935], [8.098, 4.742, 23.931], [8.101, 0.928, 22.416], [9.847, 2.341, 21.932], [4.6, 0.928, 22.419], [4.79, 5.28, 18.399], [8.104, 1.2, 20.237], [2.849, 7.586, 21.919], [1.101, 9.98, 23.936], [9.889, 1.03, 18.318], [8.104, 9.985, 23.937], [9.851, 5.059, 22.116], [6.351, 8.837, 23.508], [6.349, 10.313, 22.126], [1.102, 6.174, 22.399], [4.532, 3.765, 19.796], [6.333, 1.294, 18.356], [4.597, 9.984, 23.941], [9.121, 9.222, 17.208], [9.856, 7.587, 21.916], [2.851, 3.592, 23.517], [6.35, 3.595, 23.512], [8.098, 2.299, 23.888], [2.808, 2.633, 19.791], [9.849, 3.593, 23.514], [9.852, 10.313, 22.12], [6.494, 4.015, 18.247], [4.614, 10.447, 18.644], [8.125, 5.136, 18.737], [4.602, 2.297, 23.892], [2.454, 3.82, 18.048], [6.331, 7.873, 19.786], [1.101, 0.927, 22.414], [9.855, 2.506, 19.788], [1.072, 6.513, 20.285], [1.101, 7.538, 23.874], [9.816, 7.797, 19.837], [1.101, 4.736, 23.932], [0.988, 5.206, 18.664], [2.274, 3.258, 14.964], [4.577, 8.99, 20.106], [6.351, 5.06, 22.111], [8.104, 7.544, 23.87], [6.346, 2.339, 21.932], [2.852, 5.057, 22.118], [2.861, 7.839, 19.727], [8.101, 6.177, 22.397], [0.88, 8.992, 19.499], [4.602, 4.741, 23.933], [8.069, 6.45, 20.309], [2.85, 8.835, 23.506], [1.069, 3.746, 20.124], [7.986, 0.005, 18.478], [1.096, 2.294, 23.889], [4.671, 6.49, 20.21], [2.941, 1.28, 18.295], [4.435, 4.974, 16.379], [6.353, 7.59, 21.918], [4.324, 4.474, 13.628], [8.119, 3.718, 20.172], [1.584, 0.349, 16.044], [1.165, 1.182, 20.17], [6.283, 9.282, 18.29], [4.604, 7.543, 23.87], [8.207, 9.0, 19.868], [6.335, 2.643, 19.813], [2.851, 10.311, 22.123], [9.273, 6.301, 14.773], [4.588, 1.235, 20.288], [4.601, 6.176, 22.397], [1.303, 0.105, 18.284], [2.454, 4.241, 13.162], [0.519, 6.412, 15.095], [6.235, 0.119, 13.988], [7.619, 8.266, 15.144], [5.965, 1.004, 15.51], [9.777, 6.475, 18.348], [4.081, 7.586, 11.235], [2.51, 1.45, 14.855], [4.196, 1.385, 14.127], [9.791, 3.952, 18.287], [2.162, 5.445, 11.721], [1.814, 2.742, 12.43], [5.792, 4.273, 14.405], [2.658, 1.151, 10.573], [2.726, 4.38, 16.32], [1.072, 8.024, 15.014], [1.158, 5.559, 16.502], [6.707, 5.759, 14.688], [0.802, 9.818, 14.688], [4.788, 0.345, 16.43], [10.347, 4.673, 10.398], [6.012, 2.806, 15.427], [0.787, 6.128, 10.982], [1.343, 5.515, 14.015]]}, "structure_after_r2SCAN": {"cell_angstrom": [10.5, 10.5, 29.0], "elements": "O O Si O Si O Si O O O O Si O Si O O Si O O O O O O Si O O O O Si O O O Si Si Si O O Si O O Si O Si O O Si Si O O Si O Si Si O Si Si O O O O O O O O O O O Si O O Si Si Hf O O Hf O Hf Hf O O O O O O Hf O Hf O O O O O Hf Hf O Hf Hf O O Hf Hf O O Hf Hf Hf O O Hf O Hf O O O O O O Hf Hf O O O Hf O Hf O O O O O O O O O O O O Hf O O O Hf Hf Ga V O O V O O Ga O O O O V O Ga O O O Ga O O O V O", "tags": "111000110001001010101111110011110111101001001100010100001011100110110101222222112212222211212222122111211211212111222212121211211121111121121121111111111111111111111111", "positions_angstrom": [[7.177, 3.309, 10.402], [10.39, 6.883, 12.067], [4.484, 6.558, 10.011], [10.055, 2.446, 8.855], [4.059, 4.326, 5.905], [10.076, 6.903, 7.696], [8.602, 9.741, 15.616], [8.34, 1.711, 12.208], [9.13, 8.247, 5.818], [6.52, 6.773, 7.659], [8.006, 0.011, 5.75], [4.785, 9.158, 10.885], [5.602, 4.932, 5.839], [1.937, 6.441, 5.597], [1.091, 7.419, 9.656], [5.473, 0.71, 6.487], [7.924, 7.073, 14.228], [7.048, 4.171, 7.891], [7.602, 0.546, 16.016], [9.766, 10.467, 7.603], [8.741, 0.41, 9.984], [5.273, 7.897, 9.337], [4.537, 10.315, 9.676], [3.839, 1.285, 9.338], [5.489, 5.242, 9.92], [7.695, 7.289, 12.63], [3.003, 5.303, 5.059], [2.064, 6.485, 7.222], [9.192, 0.506, 11.517], [6.842, 3.772, 13.028], [0.848, 4.603, 7.908], [6.583, 6.924, 18.082], [3.913, 1.186, 6.331], [7.758, 8.424, 11.466], [6.1, 3.804, 9.285], [6.364, 9.222, 11.334], [9.617, 10.271, 14.485], [9.46, 9.825, 6.113], [3.095, 9.662, 18.06], [7.665, 1.368, 7.944], [1.809, 9.397, 5.854], [7.885, 7.806, 9.919], [6.841, 5.403, 6.836], [6.835, 9.361, 7.863], [8.882, 9.48, 11.971], [0.456, 3.716, 9.228], [6.793, 7.977, 8.718], [0.389, 10.054, 5.329], [3.007, 0.001, 5.622], [5.074, 0.674, 12.909], [3.948, 2.685, 5.612], [2.43, 4.802, 8.458], [1.074, 7.456, 8.057], [0.328, 6.162, 5.292], [9.141, 1.09, 8.619], [9.542, 6.713, 6.17], [0.25, 0.884, 11.463], [3.537, 4.511, 7.385], [4.931, 2.595, 9.215], [5.708, 1.697, 11.822], [3.03, 6.739, 18.202], [3.166, 1.264, 7.777], [1.465, 8.93, 7.417], [2.092, 3.57, 9.54], [3.166, 5.991, 9.318], [2.218, 7.992, 5.092], [1.893, 0.541, 13.326], [7.043, 2.628, 11.863], [8.254, 5.712, 6.056], [4.221, 10.006, 12.223], [6.946, 0.243, 6.993], [1.729, 1.388, 11.861], [10.001, 9.306, 23.306], [2.997, 2.809, 21.738], [8.246, 5.213, 23.733], [8.249, 1.399, 22.218], [9.995, 2.811, 21.735], [4.748, 1.399, 22.221], [4.951, 5.695, 18.189], [8.234, 1.653, 20.023], [2.997, 8.057, 21.721], [1.249, 10.451, 23.738], [10.024, 1.442, 18.126], [8.252, 10.455, 23.739], [9.999, 5.53, 21.918], [6.499, 9.308, 23.31], [6.497, 10.784, 21.929], [1.25, 6.644, 22.201], [4.681, 4.203, 19.572], [6.47, 1.708, 18.125], [4.745, 10.454, 23.744], [9.262, 9.551, 17.074], [10.004, 8.057, 21.718], [2.999, 4.062, 23.319], [6.498, 4.066, 23.314], [8.246, 2.769, 23.69], [2.96, 3.052, 19.608], [9.997, 4.063, 23.317], [10.0, 10.784, 21.922], [6.655, 4.436, 18.035], [4.75, 10.849, 18.501], [8.278, 5.56, 18.538], [4.75, 2.767, 23.694], [2.572, 4.197, 17.891], [6.483, 8.295, 19.596], [1.249, 1.398, 22.217], [9.998, 2.941, 19.592], [1.235, 6.964, 20.081], [1.248, 8.008, 23.677], [9.954, 8.232, 19.637], [1.249, 5.207, 23.734], [1.134, 5.617, 18.504], [2.392, 3.474, 14.862], [4.728, 9.413, 19.95], [6.499, 5.53, 21.913], [8.251, 8.015, 23.672], [6.494, 2.81, 21.734], [3.0, 5.527, 21.92], [3.017, 8.237, 19.535], [8.249, 6.648, 22.199], [1.014, 9.425, 19.332], [4.75, 5.211, 23.735], [8.215, 6.898, 20.097], [2.998, 9.306, 23.309], [1.211, 4.188, 19.963], [8.131, 0.424, 18.299], [1.244, 2.764, 23.691], [4.814, 6.922, 19.996], [3.088, 1.684, 18.107], [4.585, 5.216, 16.153], [6.501, 8.06, 21.72], [4.416, 4.657, 13.489], [8.263, 4.163, 19.973], [1.65, 0.615, 15.938], [1.305, 1.629, 19.979], [6.426, 9.697, 18.124], [4.752, 8.014, 23.672], [8.355, 9.448, 19.695], [6.484, 3.071, 19.596], [2.998, 10.782, 21.925], [9.391, 6.479, 14.676], [4.744, 1.694, 20.094], [4.749, 6.646, 22.2], [1.435, 0.512, 18.138], [2.526, 4.374, 13.079], [0.641, 6.647, 14.941], [6.308, 0.262, 13.915], [7.749, 8.458, 15.056], [6.048, 1.217, 15.4], [9.942, 6.886, 18.157], [4.109, 7.618, 11.238], [2.613, 1.667, 14.757], [4.287, 1.565, 14.021], [9.945, 4.362, 18.1], [2.152, 5.504, 11.609], [1.815, 2.887, 12.366], [5.843, 4.472, 14.342], [2.714, 1.247, 10.559], [2.861, 4.659, 16.162], [1.161, 8.264, 14.897], [1.289, 5.834, 16.344], [6.822, 5.916, 14.656], [0.882, 10.05, 14.61], [4.863, 0.562, 16.301], [10.31, 4.719, 10.338], [6.044, 3.013, 15.36], [0.743, 6.164, 10.94], [1.547, 5.774, 13.906]]}, "run_times": ["melt and quench of 2 cells with the learned potential PET-MAD, 64 runs (168 atoms): 2,579 to 6,578 s each on 4 vCPUs (AMD EPYC, Intel Xeon).", "r²SCAN relaxation, 128 runs (168 atoms): 126 to 1,663 s each on 16 vCPUs (AMD EPYC, Intel Xeon).", "HSE06 single point, 4 runs (168 atoms): 616 to 1,709 s each on 16 vCPUs (AMD EPYC, Intel Xeon)."]}